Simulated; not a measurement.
{"formula": "Mg6CoO8", "space_group": "Fm-3m", "property": "infrared spectrum", "method": {"name": "r²SCAN+U (U = 2.3 eV on Co), from the harmonic vibrations at Γ and the Born charges, with those charges from Berry phases, and with the electronic permittivity in HSE06", "program": "dft", "known_error": "In our tests of r²SCAN on 200 measured infrared and Raman lines of 41 crystals, half of the frequencies were within 1.6% and nine in ten within 7%, soft ones worst, but no intensity was compared with a measurement; none of those tests was on a magnet."}, "notes": ["In our tests HSE06's electronic permittivity was 5% below the measured one in MnO, and 7 to 25% below PBEsol+U's in four oxides.", "By symmetry, the optical modes are A1g + Eg + 2T2g, seen in Raman spectra alone; 6T1u, seen in infrared spectra alone; and A2u + Eu + T1g + 3T2u, seen in neither.", "Only a few kinds of bond are examined in naming a mode's motion, so it may also stretch others.", "The magnetic order has less symmetry than the atoms, and the modes are averaged over its domains, so any splitting that it causes is left out.", "The lines are at their harmonic, transverse frequencies. Stability away from Γ wasn't calculated. Intensities are areas, averaged over directions and for a mole of the formula as it's written. A relative one has the largest as 100, and is null where symmetry forbids the line. Only the main shares of the kinetic energy are given.", "The remaining notes are on the crystal's structure and ground state.", "In our tests on oxides, the gap in r²SCAN with a U missed measured ones by 0.5 eV on average, and was about as often too wide as too narrow.", "r²SCAN+U can choose the wrong magnetic order, or give one to a crystal that really has none."], "values": {"infrared_active_lines": 6, "strongest_line_cm-1": 452, "its_intensity_km_per_mol": 3539, "total_intensity_km_per_mol": 8036, "highest_polar_longitudinal_frequency_cm-1": 700, "lines": [{"frequency_cm-1": 228, "symmetry": "T2u", "relative_intensity": null, "raman_active": false, "kinetic_energy": "Mg 95%"}, {"frequency_cm-1": 274, "symmetry": "T1u", "relative_intensity": 12, "raman_active": false, "kinetic_energy": "Co 42%, Mg 40%, O 18%"}, {"frequency_cm-1": 298, "symmetry": "T2u", "relative_intensity": null, "raman_active": false, "kinetic_energy": "Mg 89%"}, {"frequency_cm-1": 299, "symmetry": "Eu", "relative_intensity": null, "raman_active": false, "kinetic_energy": "Mg 100%"}, {"frequency_cm-1": 380, "symmetry": "T1u", "relative_intensity": 22, "raman_active": false, "kinetic_energy": "Mg 82%, O 16%"}, {"frequency_cm-1": 382, "symmetry": "T1g", "relative_intensity": null, "raman_active": false, "kinetic_energy": "O 100%"}, {"frequency_cm-1": 391, "symmetry": "T2g", "relative_intensity": null, "raman_active": true, "kinetic_energy": "O 100%"}, {"frequency_cm-1": 424, "symmetry": "Eg", "relative_intensity": null, "raman_active": true, "kinetic_energy": "O 100%", "motion": "stretches Co–O"}, {"frequency_cm-1": 434, "symmetry": "T1u", "relative_intensity": 62, "raman_active": false, "kinetic_energy": "Mg 87%"}, {"frequency_cm-1": 452, "symmetry": "T1u", "relative_intensity": 100, "raman_active": false, "kinetic_energy": "O 72%, Mg 27%"}, {"frequency_cm-1": 491, "symmetry": "T2u", "relative_intensity": null, "raman_active": false, "kinetic_energy": "O 85%, Mg 15%"}, {"frequency_cm-1": 561, "symmetry": "T1u", "relative_intensity": 0, "raman_active": false, "kinetic_energy": "O 98%"}, {"frequency_cm-1": 568, "symmetry": "A2u", "relative_intensity": null, "raman_active": false, "kinetic_energy": "Mg 100%"}, {"frequency_cm-1": 581, "symmetry": "T1u", "relative_intensity": 31, "raman_active": false, "kinetic_energy": "O 45%, Co 35%, Mg 20%", "motion": "stretches Co–O"}, {"frequency_cm-1": 588, "symmetry": "A1g", "relative_intensity": null, "raman_active": true, "kinetic_energy": "O 100%", "motion": "stretches Co–O"}, {"frequency_cm-1": 590, "symmetry": "T2g", "relative_intensity": null, "raman_active": true, "kinetic_energy": "O 100%"}]}, "structure": {"cell": {"a": 8.338}, "sites": [["Mg", "24d", 0, 0.25, 0.25], ["Co", "4a", 0, 0, 0], ["O", "8c", 0.25, 0.25, 0.25], ["O", "24e", 0.2278, 0, 0]], "relaxed_in": "r²SCAN+U (U = 2.3 eV on Co)", "starting_structure": "a calculated one from the Alexandria database"}, "ground_state": {"method": "r²SCAN+U", "program": "dft", "energy_above_hull_meV_per_atom": 0, "magnetic_order": "antiferromagnetic"}, "notes_on_the_results": {"notes": ["The Born charges, as means over directions and each element's atoms, are 1.96 for Mg, 2.18 for Co and −1.74 for O. A line's dipole needn't follow from the mean Born charges, since their principal values run from 0.98 to 2.87 for Mg and from −2.21 to −1.43 for O. A flat surface's strongest phonon polariton, at which the permittivity is −1, lies at 662 cm⁻¹."]}, "run_times": {"this_property": ["r²SCAN+U finite-difference Γ-point phonons with their ground state (30 atoms, 60 k-points, spin-polarised): 15 min on 16 vCPUs (AMD EPYC).", "r²SCAN+U single point with Berry-phase polarisation, 27 runs (30 atoms, 100 k-points, spin-polarised): 16 to 84 s each on 16 vCPUs (AMD EPYC), summing to 22 min.", "HSE06 single point (30 atoms, 18 k-points, spin-polarised): 5.6 min on 16 vCPUs (AMD EPYC).", "HSE06 DFPT permittivity and Born charges with their ground state (30 atoms, 18 k-points, further k-points of its own for the field's response, spin-polarised): 4.3 min on 32 vCPUs (AMD EPYC).", "Together these used 14 vCPU-hours."]}}